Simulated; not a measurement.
{"formula": "Ce3Ga", "space_group": "Pm-3m", "property": "magnetic ground state among collinear orders", "method": {"name": "r²SCAN", "program": "dft", "known_error": "On compounds of Ce, Yb and the actinides in our tests, it told rightly whether a magnet has a net moment or is an antiferromagnet in 29 of 41, and gave moments to 30 of 43 that have no magnetic order."}, "notes": ["The moments are spins alone, and a site's is that within a sphere whose radius is about 0.4 of its atom's shortest bond.", "The polarisation is averaged over about 0.1 eV.", "r²SCAN leaves the 4f electron of trivalent Ce at the Fermi level, which can make an insulator a metal. A partly filled 4f shell has several states in r²SCAN, and a calculation can end in one that is up to 0.1 eV per atom above the lowest.", "r²SCAN can give a metal moments that are too large, or that the real one lacks, and can choose the wrong order.", "The moment on Ce is the spin alone, without the orbital moment, which opposes the spin and is usually larger."], "caution": "Some of these results are doubtful; see the notes after them.", "values": {"magnetic_order": "ferromagnetic", "kind_of_order_is_decided_in_this_method": true, "net_moment_μB_per_formula_unit": 3.97, "magnetisation_T": 0.45, "site_moments_μB": {"Ce": 1.12, "Ga": -0.11}, "spin_polarisation_at_fermi_level_percent": 57, "list_of_orders": [{"order": "parallel spins", "energy_meV_per_magnetic_atom": 0}, {"order": "spins opposed in 1/4 of the Ce–Ce pairs at 3.32 Å", "energy_meV_per_magnetic_atom": 29}, {"order": "spins opposed in 1/3 of the Ce–Ce pairs at 3.32 Å", "energy_meV_per_magnetic_atom": 40}, {"order": "spins opposed in half of the Ce–Ce pairs at 3.32 Å (0.8 μB on Ce)", "energy_meV_per_magnetic_atom": 59}]}, "structure": {"cell": {"a": 4.7}, "sites": [["Ce", "3c", 0, 0.5, 0.5], ["Ga", "1a", 0, 0, 0]], "relaxed_in": "r²SCAN", "starting_structure": "a calculated one from the Materials Project"}, "ground_state": {"method": "r²SCAN", "program": "dft", "energy_above_hull_meV_per_atom": 3}, "notes_on_the_results": {"notes": ["By their coarse meshes of k-points, the list's energies can be several meV off.", "Learned potentials relaxed some other structures of this formula and put them higher, and DFT didn't calculate them, so one may still be lower.", "This is the lowest state found from seven collinear starts. The list's distances and energies, per Ce, are from rougher runs with fewer k-points, on the structure relaxed from parallel spins. With the two compared states relaxed and with the full k-points, the best other state of short period lies 37 meV per Ce higher. An order that turns over less often, as with two layers up and two down, lies closer to parallel spins, at +29 meV per Ce in the rougher runs, but isn't counted as the best other state. The list leaves out further states, from +67 up."]}}